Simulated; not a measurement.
{"formula": "Ca2PtCu", "space_group": "Amm2", "property": "relaxed structure and formation energy", "method": {"name": "r²SCAN", "program": "our DFT code", "known_error": "On alloys and other crystals with few anions or none in our tests, it missed measured formation enthalpies by 0.05 eV per atom and volumes by 1.5% on average. Its competing phases and elements may have used any of our builds. Put on one zero, their energies agreed within 0.13 meV per atom in nine of ten, but about one magnetic run in fifty ended in another state."}, "notes": ["A learned potential took the relaxation's first steps, and DFT finished it. No distortion of lower symmetry was looked for, except any that an order of spins or orbitals brings, so the crystal may be unstable against one.", "The values with spin–orbit coupling rest on a further run, with no atom moved. All the others leave it out. In our tests on six compounds, our DFT code and VASP differed by 0.01 eV per atom on average in the coupling's effect on the formation energy.", "The hull is built from a list of measured and predicted phases of these elements, in the same method. Most of those were relaxed by a learned potential and then loosely by DFT, which in a few left the potential's cell as it was.", "In our tests the cohesive energies of 22 transition metals missed by 0.4 eV per atom on average, and a compound carries its elements' errors in proportion.", "The states at the Fermi level are averaged over about 0.1 eV.", "A label such as Ca1 counts that element's sites, in the structure's order.", "The formation energy is relative to fcc Ca, fcc Pt and fcc Cu."], "values": {"formation_energy_eV_per_atom": -0.611, "energy_above_hull_meV_per_atom": 19, "cohesive_energy_eV_per_atom": 4.05, "band_gap_eV": 0.0, "states_at_fermi_level_per_eV_per_atom": 0.33, "unenhanced_sommerfeld_coefficient_mJ_per_K2_per_mol_of_atoms": 0.79, "density_g_per_cm3": 6.09, "volume_Å3_per_atom": 23.1, "magnetic_order": "none", "formation_energy_with_spin_orbit_eV_per_atom": -0.584, "band_gap_with_spin_orbit_eV": 0.0, "states_at_fermi_level_with_spin_orbit_per_eV_per_atom": 0.35, "dimensions_of_bonding": 3, "is_polar": true, "nearest_neighbours_Å": {"Pt–Cu": 2.53, "Ca–Cu": 2.98, "Ca–Pt": 3.01}, "neighbours": {"Ca1": "3 Pt (2 at 3.01 and 1 at 3.08 Å), 4 Cu at 3.07 Å and 6 Ca (2 at 3.68 and 4 at 3.74 Å)", "Ca2": "3 Cu (2 at 2.98 and 1 at 3.12 Å), 4 Pt at 3.06 Å and 6 Ca (2 at 3.68 and 4 at 3.74 Å)", "Pt": "2 Cu at 2.53 Å (114° apart) and 7 Ca (2 at 3.01, 4 at 3.06 and 1 at 3.08 Å)", "Cu": "2 Pt at 2.53 Å (114° apart) and 7 Ca (2 at 2.98, 4 at 3.07 and 1 at 3.12 Å)"}, "lowest_mixture_of_other_formulas": [{"formula": "Ca3Pt2", "space_group": "R-3", "share_of_atoms": 0.4, "formation_energy_eV_per_atom": -0.911, "structure_is_from": "the Materials Project"}, {"formula": "CaCu5", "space_group": "P6/mmm", "share_of_atoms": 0.3, "formation_energy_eV_per_atom": -0.115, "structure_is_from": "the Materials Project"}, {"formula": "Ca7Pt3", "space_group": "Pnma", "share_of_atoms": 0.3, "formation_energy_eV_per_atom": -0.769, "structure_is_by_analogy": true}], "energy_above_that_mixture_meV_per_atom": 19}, "structure": {"cell": {"a": 4.259, "b": 4.101, "c": 10.579}, "sites": [["Ca", "2a", 0, 0, 0], ["Ca", "2b", 0.5, 0, 0.2837], ["Pt", "2a", 0, 0, 0.7085], ["Cu", "2b", 0.5, 0, 0.579]], "relaxed_in": "r²SCAN", "before_relaxation": {"source": "a calculated one from the Alexandria database", "space_group": "Amm2", "cell": {"a": 4.351, "b": 4.072, "c": 10.632}, "sites": [["Ca", "2a", 0, 0, 0], ["Ca", "2b", 0.5, 0, 0.2831], ["Pt", "2a", 0, 0, 0.7099], ["Cu", "2b", 0.5, 0, 0.5775]]}}, "notes_on_the_results": {"notes": ["Another structure of this formula, one from OQMD in space group P2_1/m, lies 10 meV per atom below the crystal. That structure has a formation energy of −0.621 eV per atom and 23.2 Å³ per atom, and is listed with 8 atoms in its primitive cell. On its own mesh of k-points, that structure's gap is zero in r²SCAN.", "No lower state came from starting with parallel spins."]}, "run_times": {"relaxation_and_ground_state": ["The learned potential PET-MAD, first guess at the structure, which DFT may not use (4 atoms): 14 s on 4 vCPUs (AMD EPYC).", "Our DFT code, r²SCAN single point, 4 runs (4 atoms): from 8 s (320 k-points, light settings) to 14 s (320 k-points, spin-polarised, light settings) on 4 vCPUs (AMD EPYC), summing to 46 s.", "Our DFT code, r²SCAN relaxation (4 atoms, 420 k-points, 4 steps): 13 s on 4 vCPUs (AMD EPYC).", "Our DFT code, r²SCAN relaxation (4 atoms, 2,304 k-points, 6 steps): 21 s on 16 vCPUs (AMD EPYC).", "Our DFT code, r²SCAN single point with band energies (4 atoms, 480 k-points, bands at 375 k-points): 22 s on 4 vCPUs (AMD EPYC).", "Our DFT code, r²SCAN single point with density of states (4 atoms, 1,890 k-points): 14 s on 16 vCPUs (AMD EPYC).", "Our DFT code, r²SCAN+SOC single point with density of states (4 atoms, 1,890 k-points): 41 s on 16 vCPUs (AMD EPYC).", "Together these used 27 vCPU-minutes."]}}